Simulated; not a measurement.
{"formula": "GdOF", "space_group": "P4/nmm", "property": "Mössbauer parameters", "of": {"nucleus": "155Gd"}, "method": {"name": "r²SCAN", "program": "dft", "known_error": "In our tests its isomer shifts missed 17 measured ones by 0.02 mm/s on average, of a range of 0.7."}, "notes": ["The parameters are for atoms at rest. Velocities are for the γ ray of 86.5 keV. The coupling is eQVzz, for the ground level's tabulated quadrupole moment Q of +1270 mb (Stone, IAEA, INDC(NDS)-0833, 2021).", "The isomer shift is against a source in SmPd₃, from the density at the nucleus by a straight line that is fitted to the measured shifts of 17 sites. Thirteen of those sites are in closely related silicides, and none is in an oxide. In our tests on three metals, Vzz was 0.4 to 1.6 times the measured one.", "Spin–orbit coupling is left out, which can move the gradients at and beside Gd. In our tests it moved some heavy elements' by next to nothing, and Bi's in Bi₂Se₃ by over half.", "The gradients are those of the magnetic state, whose order, uneven filling of the orbitals or slight distortion can give a site a gradient or an asymmetry that the structure's symmetry forbids.", "The remaining notes are on the crystal's structure and ground state.", "The gap in r²SCAN is typically 20 to 30% too narrow, by our tests.", "r²SCAN can choose the wrong magnetic order, or give one to a crystal that really has none."], "structure": {"origin_choice": 2, "cell": {"a": 3.894, "c": 5.553}, "sites": [["Gd", "2c", 0.25, 0.25, 0.2129], ["O", "2a", 0.75, 0.25, 0], ["F", "2b", 0.75, 0.25, 0.5]], "relaxed_in": "r²SCAN", "starting_structure": "a calculated one from the Alexandria database"}, "values": {"sites": {"Gd": {"isomer_shift_mm_per_s": 0.55, "quadrupole_coupling_mm_per_s": 3.07, "Vzz_1e21_V_per_m2": 6.98, "asymmetry": 0, "Vzz_axis": "along c"}}}, "ground_state": {"method": "r²SCAN", "program": "dft", "energy_above_hull_meV_per_atom": 9, "magnetic_order": "antiferromagnetic"}, "notes_on_the_results": {"notes": ["No hyperfine field is given, since in our tests at Eu and Gd its contact part was 3 to 8 times the whole measured field.", "The remaining notes are on the crystal's structure and ground state.", "The crystal lies 9 meV per atom above another structure of this formula, one from the Materials Project in space group R-3m."]}, "run_times": {"this_property": ["r²SCAN single point with electric field gradients (6 atoms, 490 k-points, spin-polarised): 51 s on 4 vCPUs (Intel Xeon)."]}}